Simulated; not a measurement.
{"series": "Loss of an alkene from NEt2 in MMe3(NEt2), in the gas", "what_changes": "the central atom, M", "about": "These values are gathered from the members' own records, and the series may have further members that aren't given here. A pair of members is compared in the methods that have both. The methods disagree on it if two put it in opposite orders, each by more than any stated margin, and it's otherwise too close to tell if one is within that margin. Signs are counted likewise. A percentage is null where the mean size is within the margin. Agreement between methods doesn't show that they're right.", "quantities": [{"quantity": "the reaction's enthalpy at 298 K, in kJ/mol", "methods_and_checks": ["Single points, in Gaussian bases, on PBE0-D3(BJ) structures, with shared vibrational and spin–orbit terms. CCSD(T) is in a triple-zeta basis, with MP2's correction to quadruple zeta. A member may never have been made. The check that follows covers only the members that are marked as within it. On 16 measured enthalpies of reductive elimination (of H2, CH4, SiH4 or a halogen, mostly from groups 13 and 14), ωB97M-V is off by a mean of 11 kJ/mol (3.7%), and passes the marks that were set beforehand."], "members": [{"member": "SiMe3(NEt2)", "ωB97M-V": 73.1, "PBE0-D3(BJ)": 85.6, "r²SCAN-D4": 76.0, "ωB97M(2)": 74.8, "CCSD(T)": 69.8}, {"member": "GeMe3(NEt2)", "ωB97M-V": 73.3, "PBE0-D3(BJ)": 85.5, "r²SCAN-D4": 75.7, "ωB97M(2)": 74.5, "CCSD(T)": 69.8}, {"member": "SnMe3(NEt2)", "ωB97M-V": 77.0, "PBE0-D3(BJ)": 88.7, "r²SCAN-D4": 80.1, "ωB97M(2)": 78.5, "CCSD(T)": 73.9}], "agreement": {"margin": 4.0, "all methods": {"on_each_member's_sign": {"agree": 3, "disagree": 0}, "on_each_pair's_order": {"agree": 0, "disagree": 0, "too_close_to_tell": 3}}, "PBE0-D3(BJ) against ωB97M-V": {"on_each_member's_sign": {"agree": 3, "disagree": 0}, "on_each_pair's_order": {"agree": 0, "disagree": 0, "too_close_to_tell": 3}, "mean_difference": 12.1, "mean_absolute_difference_as_percent_of_the_mean_size": 16.3, "mean_absolute_difference_in_changes_between_members_as_percent_of_their_mean_size": null}, "r²SCAN-D4 against ωB97M-V": {"on_each_member's_sign": {"agree": 3, "disagree": 0}, "on_each_pair's_order": {"agree": 0, "disagree": 0, "too_close_to_tell": 3}, "mean_difference": 2.8, "mean_absolute_difference_as_percent_of_the_mean_size": 3.8, "mean_absolute_difference_in_changes_between_members_as_percent_of_their_mean_size": null}, "ωB97M(2) against ωB97M-V": {"on_each_member's_sign": {"agree": 3, "disagree": 0}, "on_each_pair's_order": {"agree": 0, "disagree": 0, "too_close_to_tell": 3}, "mean_difference": 1.47, "mean_absolute_difference_as_percent_of_the_mean_size": 2.0, "mean_absolute_difference_in_changes_between_members_as_percent_of_their_mean_size": null}, "CCSD(T) against ωB97M-V": {"on_each_member's_sign": {"agree": 3, "disagree": 0}, "on_each_pair's_order": {"agree": 0, "disagree": 0, "too_close_to_tell": 3}, "mean_difference": -3.3, "mean_absolute_difference_as_percent_of_the_mean_size": 4.4, "mean_absolute_difference_in_changes_between_members_as_percent_of_their_mean_size": null}}}, {"quantity": "the saddle point's enthalpy over the separate reactants at 298 K, in kJ/mol", "methods_and_checks": ["Single points, in Gaussian bases, on PBE0-D3(BJ) structures, with shared vibrational and spin–orbit terms. CCSD(T) is in a triple-zeta basis, with MP2's correction to quadruple zeta. A member may never have been made. The check that follows covers only the members that are marked as within it. A check on 9 measured activation energies (of β-hydride elimination from alkyls of B, Al and Ga, and of the decay of SiH4, Si2H6 and GeH4) missed its marks, as only 5 gave a saddle in PBE0. With ωB97M-V added for such saddles, 9 of the same cases give one, and ωB97M-V is off by a mean of 10 kJ/mol (6.3%), and most on Si2H6, whose saddle lies under its products. Its changes between like molecules are 83% off, and too few are clear for a verdict."], "members": [{"member": "SiMe3(NEt2)", "ωB97M-V": 276.5, "PBE0-D3(BJ)": 272.1, "r²SCAN-D4": 267.4, "ωB97M(2)": 278.6, "CCSD(T)": 278.3}, {"member": "GeMe3(NEt2)", "ωB97M-V": 257.4, "PBE0-D3(BJ)": 252.1, "r²SCAN-D4": 247.5, "ωB97M(2)": 259.5, "CCSD(T)": 258.2}, {"member": "SnMe3(NEt2)", "ωB97M-V": 250.6, "PBE0-D3(BJ)": 242.7, "r²SCAN-D4": 238.6, "ωB97M(2)": 251.9, "CCSD(T)": 250.2}], "agreement": {"margin": 4.0, "all methods": {"on_each_member's_sign": {"agree": 3, "disagree": 0}, "on_each_pair's_order": {"agree": 3, "disagree": 0}}, "PBE0-D3(BJ) against ωB97M-V": {"on_each_member's_sign": {"agree": 3, "disagree": 0}, "on_each_pair's_order": {"agree": 3, "disagree": 0}, "mean_difference": -5.87, "mean_absolute_difference_as_percent_of_the_mean_size": 2.2, "mean_absolute_difference_in_changes_between_members_as_percent_of_their_mean_size": 13.5}, "r²SCAN-D4 against ωB97M-V": {"on_each_member's_sign": {"agree": 3, "disagree": 0}, "on_each_pair's_order": {"agree": 3, "disagree": 0}, "mean_difference": -10.3, "mean_absolute_difference_as_percent_of_the_mean_size": 4.0, "mean_absolute_difference_in_changes_between_members_as_percent_of_their_mean_size": 11.2}, "ωB97M(2) against ωB97M-V": {"on_each_member's_sign": {"agree": 3, "disagree": 0}, "on_each_pair's_order": {"agree": 3, "disagree": 0}, "mean_difference": 1.83, "mean_absolute_difference_as_percent_of_the_mean_size": 0.7, "mean_absolute_difference_in_changes_between_members_as_percent_of_their_mean_size": 3.1}, "CCSD(T) against ωB97M-V": {"on_each_member's_sign": {"agree": 3, "disagree": 0}, "on_each_pair's_order": {"agree": 3, "disagree": 0}, "mean_difference": 0.733, "mean_absolute_difference_as_percent_of_the_mean_size": 0.4, "mean_absolute_difference_in_changes_between_members_as_percent_of_their_mean_size": 8.5}}}]}